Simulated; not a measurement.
{"formula": "FrUF6", "space_group": "R-3", "property": "magnetic ordering temperature, exchange couplings and magnons", "method": {"name": "r²SCAN+U (U = 1 eV on uranium) fit to collinear orders' energies, with a classical Monte Carlo", "program": "The DFT code and UppASD 6.0.2", "known_error": "Our tests had too few crystals with such spins to give its error."}, "notes": ["These values belong to the calculated collinear order, which may well not be the real one, and another order would have others.", "The couplings are from the energies of collinear orders, with the relaxed crystal held. 14 runs were made, in cells of up to 32 atoms. The k-meshes have 16 to 36 points.", "The Curie–Weiss temperature is much rougher than an ordering temperature, and can have the wrong sign where couplings compete.", "With the same couplings, quantum spins S would have mean-field and Curie–Weiss temperatures (S + 1)/S times as large as these classical ones.", "With a U the couplings and magnons may still be too strong. Classical spins order too low, which can hide that in the temperature.", "The remaining notes are on the crystal's structure and ground state.", "Rough estimates, from structures that learned potentials relaxed, put some other structures of this formula higher, and DFT didn't calculate them.", "Nearly all the compounds of Fr from which the hull is built are copies of like elements' compounds, so a missing competing phase is likelier than usual.", "The ground state's moments on uranium are the spins alone, without the orbital moments that spin–orbit coupling brings. The real moments on uranium, and their order, may be quite different, or they may vanish.", "In our tests on UO₂, CeO₂ and CeF₃, the gap in r²SCAN+U was about 1 to 3 eV too narrow (against the measured gaps in Chen and Kaltsoyannis, J. Phys. Chem. C 126, 11426, 2022; Lukens et al., Chemical Science, 2023; and Itoh et al., Journal of Luminescence, 2009).", "With spin–orbit coupling a gap in r²SCAN+U is usually too narrow, so it needn't be nearer the real one than the gap without.", "r²SCAN+U can choose the wrong magnetic order, or give one to a crystal that really has none."], "caution": "The crystal's structure or ground state is in some doubt; see the notes after the results.", "structure": {"cell": {"a": 8.142, "c": 8.466}, "sites": [["Fr", "3a", 0, 0, 0], ["U", "3b", 0, 0, 0.5], ["F", "18f", 0.0446, 0.2238, 0.6468]], "relaxed_in": "r²SCAN+U (U = 1 eV on uranium)", "starting_structure": "a guess, made by putting other elements into another crystal's structure, with its cell estimated from like compounds, by learned potentials and a fit to DFT's volumes"}, "values": {"curie_temperature_K": null}, "ground_state": {"method": "r²SCAN+U", "program": "dft", "energy_above_hull_meV_per_atom": 0, "magnetic_order": "ferromagnetic", "kind_of_order_is_decided_in_this_method": false}, "notes_on_the_results": {"notes": ["Because of the f moments of U, none of the figures below is given as a value.", "They are fitted to E = −Σ J e·e over pairs of unit vectors, so a positive J favours parallel spins. There are 4 couplings, out to 8.5 Å, which take in those of longer bonds. Of the couplings, 1 is too small to tell from none, and taken as none. The fit misses the energies by 0.00 meV per spin, where those energies span 0.08 meV per spin. The spins are U 1.0 μB, by the orders' net moments. Spin–orbit coupling is left out, and the functional describes the f moments of U badly, so what follows may be far from the truth.", "The chief couplings in meV, each with the first atom's number of such neighbours: U–U +0.01 (6 at 5.48 Å), 0.00 (6 at 7.34 Å), 0.00 (2 at 8.47 Å).", "All of one atom's couplings add up to: U +0.07 meV.", "In the model this order is stable against every small turn, so no spiral, canting or other order lies lower.", "In a classical Monte Carlo (UppASD) it orders at 0.20 K, against 0.29 K in mean field. The Curie–Weiss temperature is +0.29 K for these classical spins.", "Magnons, by UppASD's linear spin-wave theory without anisotropy: their band is 0.30 meV wide, and the stiffness D of ħω = Dq² is 0.68 meV Å², the geometric mean of three principal values that run from 0.44 to 0.85. That is an exchange stiffness A of 0.00 pJ/m.", "The remaining notes are on the crystal's structure and ground state.", "The magnetic order is undecided, since the lowest states are too close to rank with confidence."]}, "run_times": {"this_property": ["r²SCAN+U single point, 12 runs (spin-polarised): from 20 s (16 atoms, 36 k-points) to 71 s (32 atoms, 16 k-points) on 16 vCPUs, summing to 9.3 min.", "r²SCAN+U single point, 2 runs (16 atoms, 3×3×3 k-mesh, spin-polarised): 43 to 52 s each on 4 vCPUs (Intel Xeon).", "UppASD, classical Heisenberg Monte Carlo temperature scan with the model's ground state and spin waves (1 spin and 7 couplings per cell, supercells of some thousands of spins): 14 s on 16 vCPUs (Intel Xeon).", "Together these used 2.7 vCPU-hours."]}}